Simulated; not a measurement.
{"formula": "Ti", "space_group": "Cmcm", "property": "surface energy and work function", "of": {"face": "(0 2 1)", "termination": "Ti, with Ti at 0.91 Å and Ti at 1.77 Å beneath it as cut"}, "method": {"name": "r²SCAN on a slab", "program": "dft", "known_error": "In our r²SCAN tests on four faces of Fe and Ni, work functions were 0.25 to 1.0 eV too low, and Fe's mean surface energy matched measurement; other magnets' are untested."}, "notes": ["The slab was started in the crystal's magnetic order, and no other was tried at the face.", "The surface stress is rough: in our test on one face of a metal, it went from 0.8 to 1.9 N/m with the mesh and the thickness.", "The moments are sizes, for each element's outermost atoms, however deep those lie. Each is within a sphere whose radius is about 0.4 of its atom's shortest bond, so a change in that bond at the face changes the value by that alone.", "The cut breaks 55.5 Ti–Ti (2.65 to 3.05 Å) bonds per nm², for the two new faces together.", "The slab is bare and stoichiometric. A learned potential (PET-OMat) chose its cut and starting positions, from which r²SCAN relaxed it. A reconstruction may have been missed, and no other thickness was tried."], "caution": "The crystal's structure or ground state is in some doubt; see the notes after the results.", "structure": {"cell": {"a": 2.811, "b": 10.767, "c": 4.56}, "sites": [["Ti", "4c", 0, 0.0631, 0.25], ["Ti", "4c", 0, 0.3178, 0.25]], "relaxed_in": "r²SCAN", "starting_structure": "a calculated one from the Alexandria database", "slab": {"atoms": 12, "thickness_A": 10.4, "surface_cell": {"a": 2.81, "b": 7.19, "gamma": 101.3}}}, "values": {"surface_energy_J_per_m2": 2.23, "work_function_eV": 3.96, "tensile_surface_stress_averaged_over_directions_N_per_m": 0.7, "outer_atoms_move_out_from_slab_middle_A": {"Ti": -0.23}, "moment_within_spheres_of_topmost_atoms_μB": {"Ti": 0.96}, "their_moment_within_spheres_in_the_crystal_μB": {"Ti": 0.36}}, "measured": ["Measured on Ti (phase not stated): mean surface energy 1.7 J/m² (high temperature, printed temperature unit doubtful).", "Measured on Ti (P63/mmc): mean surface energy 1.7 J/m².", "Measured on Ti (phase not stated): mean surface energy 1.69 J/m² (at the melting point).", "Measured on Ti (P63/mmc): work function 4.14 eV (mean of literature values, contact potential).", "Measured on Ti (P63/mmc): work function 4.33 eV.", "Measured on Ti (phase not stated): work function 4.16 eV (thermal work function, thermionic)."], "ground_state": {"method": "r²SCAN", "program": "dft", "energy_above_hull_meV_per_atom": 29, "magnetic_order": "ferrimagnetic"}, "notes_on_the_results": {"notes": ["The remaining notes are on the crystal's structure and ground state.", "The crystal lies 29 meV per atom above another structure of this formula, one from the Materials Project in space group P6/mmm.", "DFT often gives a metal weak moments that the real one lacks, so this one's may not be real."]}, "run_times": {"this_property": ["The learned potential PET-OMat, first guess at the structure, which DFT may not use (4 atoms): 9 s on 4 vCPUs (AMD EPYC).", "The learned potential PET-OMat, screening and relaxations of candidate slabs, 4 runs (at most 96 atoms): from 16 s (1 face) to 60 s (13 faces) on 16 vCPUs, summing to 1.9 min.", "r²SCAN relaxation in a fixed cell, 4 runs (12 atoms, spin-polarised, cell with vacuum): from 30 s (104 k-points, 6 steps) to 2.1 min (91 k-points, 6 steps) on 16 vCPUs, summing to 4.0 min.", "r²SCAN single point, 7 runs (spin-polarised): from 22 s (12 atoms, 240 k-points, cell with vacuum) to 99 s (12 atoms, 200 k-points, cell with vacuum) on 16 vCPUs, summing to 5.5 min.", "Together these used 3.1 vCPU-hours.", "These runs were for 4 cuts of its faces together."]}}